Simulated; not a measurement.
{"series": "on hydroxylated β-Ga₂O₃(010), with 5.8 terminal OH and 5.8 bridging OH per nm²: first ZnL₂ binds at O–H and loses L as HL; and in this step H₂O replaces the grafted group's L with OH, releasing HL", "what_changes": "the ligand L", "about": "These values are gathered from the members' own records, and the series may have further members that aren't given here. A pair of members is compared in the methods that have both. The methods disagree on it if two put it in opposite orders, each by more than any stated margin, and it's otherwise too close to tell if one is within that margin. Signs are counted likewise. A percentage is null where the mean size is within the margin. Agreement between methods doesn't show that they're right.", "quantities": [{"quantity": "the barrier from the lowest earlier minimum on the surface to the saddle, in eV", "methods_and_checks": ["Plane-wave PAW DFT on slabs in the DFT code, with no zero-point terms. A learned potential proposed the structures, r²SCAN+rVV10 converged them, and any other method is a single point on those. This sort of step missed our check against measurements. Against 4 measured apparent activation energies, of silanes with silica's OH and of water with Al–CH₃, with zero-point terms added, r²SCAN+rVV10 was off by 0.27 eV on average (31% of their mean size), and too low in 2. On the same structures the error was 0.26 eV (30%) in HSE06-D3(BJ), 0.28 eV (33%) in rev-vdW-DF2, 0.48 eV (56%) in RPBE. Of 5 differences over 0.3 eV between those cases, r²SCAN+rVV10 had the right sign in 3, and was off by 0.45 eV (55%) on average. One reference was measured in supercritical CO₂, and one is our slope through two measured rates. No barrier of a metal precursor, or on a nitride, was checked. As a rough test of energies, one molecule's ligand exchanges in r²SCAN+rVV10 released this share of a whole cycle's measured heat, which includes the film's condensation: 72% for Al₂O₃. RPBE has no dispersion term, so can put a state that dispersion binds, as it does a large adsorbed molecule, far too high. The methods' agreement is therefore also counted without it."], "members": [{"member": "Cl", "note": "Its own record lists a doubt. It counts from the gas bound at another site.", "r²SCAN+rVV10": 1.53, "HSE06-D3(BJ)": 1.57, "rev-vdW-DF2": 1.38, "RPBE": 1.15, "ωB97M-V": 1.61}, {"member": "Et", "note": "Its own record lists a doubt. It counts from the gas bound at another site.", "r²SCAN+rVV10": 0.58, "HSE06-D3(BJ)": 0.63, "rev-vdW-DF2": 0.66, "RPBE": 0.62, "ωB97M-V": 0.65}, {"member": "Me", "r²SCAN+rVV10": 1.09, "HSE06-D3(BJ)": 1.18, "rev-vdW-DF2": 1.14, "RPBE": 1.18, "ωB97M-V": 1.21}], "agreement": {"margin": 0.03, "all methods but RPBE": {"on_each_member's_sign": {"agree": 3, "disagree": 0}, "on_each_pair's_order": {"agree": 3, "disagree": 0}}, "all methods": {"on_each_member's_sign": {"agree": 3, "disagree": 0}, "on_each_pair's_order": {"agree": 2, "disagree": 0, "too_close_to_tell": 1}}, "HSE06-D3(BJ) against r²SCAN+rVV10": {"on_each_member's_sign": {"agree": 3, "disagree": 0}, "on_each_pair's_order": {"agree": 3, "disagree": 0}, "mean_difference": 0.06, "mean_absolute_difference_as_percent_of_the_mean_size": 5.6, "mean_absolute_difference_in_changes_between_members_as_percent_of_their_mean_size": 5.3}, "rev-vdW-DF2 against r²SCAN+rVV10": {"on_each_member's_sign": {"agree": 3, "disagree": 0}, "on_each_pair's_order": {"agree": 3, "disagree": 0}, "mean_difference": -0.00667, "mean_absolute_difference_as_percent_of_the_mean_size": 8.8, "mean_absolute_difference_in_changes_between_members_as_percent_of_their_mean_size": 24.2}, "ωB97M-V against r²SCAN+rVV10": {"on_each_member's_sign": {"agree": 3, "disagree": 0}, "on_each_pair's_order": {"agree": 3, "disagree": 0}, "mean_difference": 0.09, "mean_absolute_difference_as_percent_of_the_mean_size": 8.4, "mean_absolute_difference_in_changes_between_members_as_percent_of_their_mean_size": 5.3}, "RPBE against r²SCAN+rVV10": {"on_each_member's_sign": {"agree": 3, "disagree": 0}, "on_each_pair's_order": {"agree": 2, "disagree": 0, "too_close_to_tell": 1}, "mean_difference": -0.0833, "mean_absolute_difference_as_percent_of_the_mean_size": 15.9, "mean_absolute_difference_in_changes_between_members_as_percent_of_their_mean_size": 49.5}}}, {"quantity": "the largest rise on the whole way from the reactants to the products, any desorption included, in eV", "methods_and_checks": ["Plane-wave PAW DFT on slabs in the DFT code, with no zero-point terms. A learned potential proposed the structures, r²SCAN+rVV10 converged them, and any other method is a single point on those. This sort of step missed our check against measurements. Against 4 measured apparent activation energies, of silanes with silica's OH and of water with Al–CH₃, with zero-point terms added, r²SCAN+rVV10 was off by 0.27 eV on average (31% of their mean size), and too low in 2. On the same structures the error was 0.26 eV (30%) in HSE06-D3(BJ), 0.28 eV (33%) in rev-vdW-DF2, 0.48 eV (56%) in RPBE. Of 5 differences over 0.3 eV between those cases, r²SCAN+rVV10 had the right sign in 3, and was off by 0.45 eV (55%) on average. One reference was measured in supercritical CO₂, and one is our slope through two measured rates. No barrier of a metal precursor, or on a nitride, was checked. As a rough test of energies, one molecule's ligand exchanges in r²SCAN+rVV10 released this share of a whole cycle's measured heat, which includes the film's condensation: 72% for Al₂O₃. RPBE has no dispersion term, so can put a state that dispersion binds, as it does a large adsorbed molecule, far too high. The methods' agreement is therefore also counted without it."], "members": [{"member": "Cl", "note": "Its own record lists a doubt. It counts from the gas bound at another site.", "r²SCAN+rVV10": 1.8, "HSE06-D3(BJ)": 1.84, "rev-vdW-DF2": 1.63, "RPBE": 1.17, "ωB97M-V": 1.75}, {"member": "Et", "note": "Its own record lists a doubt. It counts from the gas bound at another site.", "r²SCAN+rVV10": 0.58, "HSE06-D3(BJ)": 0.63, "rev-vdW-DF2": 0.66, "RPBE": 0.62, "ωB97M-V": 0.65}, {"member": "Me", "r²SCAN+rVV10": 1.09, "HSE06-D3(BJ)": 1.18, "rev-vdW-DF2": 1.14, "RPBE": 1.18, "ωB97M-V": 1.21}], "agreement": {"margin": 0.03, "all methods but RPBE": {"on_each_member's_sign": {"agree": 3, "disagree": 0}, "on_each_pair's_order": {"agree": 3, "disagree": 0}}, "all methods": {"on_each_member's_sign": {"agree": 3, "disagree": 0}, "on_each_pair's_order": {"agree": 2, "disagree": 0, "too_close_to_tell": 1}}, "HSE06-D3(BJ) against r²SCAN+rVV10": {"on_each_member's_sign": {"agree": 3, "disagree": 0}, "on_each_pair's_order": {"agree": 3, "disagree": 0}, "mean_difference": 0.06, "mean_absolute_difference_as_percent_of_the_mean_size": 5.2, "mean_absolute_difference_in_changes_between_members_as_percent_of_their_mean_size": 4.1}, "rev-vdW-DF2 against r²SCAN+rVV10": {"on_each_member's_sign": {"agree": 3, "disagree": 0}, "on_each_pair's_order": {"agree": 3, "disagree": 0}, "mean_difference": -0.0133, "mean_absolute_difference_as_percent_of_the_mean_size": 8.6, "mean_absolute_difference_in_changes_between_members_as_percent_of_their_mean_size": 20.5}, "ωB97M-V against r²SCAN+rVV10": {"on_each_member's_sign": {"agree": 3, "disagree": 0}, "on_each_pair's_order": {"agree": 3, "disagree": 0}, "mean_difference": 0.0467, "mean_absolute_difference_as_percent_of_the_mean_size": 6.9, "mean_absolute_difference_in_changes_between_members_as_percent_of_their_mean_size": 13.9}, "RPBE against r²SCAN+rVV10": {"on_each_member's_sign": {"agree": 3, "disagree": 0}, "on_each_pair's_order": {"agree": 2, "disagree": 0, "too_close_to_tell": 1}, "mean_difference": -0.167, "mean_absolute_difference_as_percent_of_the_mean_size": 21.9, "mean_absolute_difference_in_changes_between_members_as_percent_of_their_mean_size": 59.0}}}, {"quantity": "the saddle's energy from the gas, in eV", "methods_and_checks": ["Plane-wave PAW DFT on slabs in the DFT code, with no zero-point terms. A learned potential proposed the structures, r²SCAN+rVV10 converged them, and any other method is a single point on those. This sort of step missed our check against measurements. Against 4 measured apparent activation energies, of silanes with silica's OH and of water with Al–CH₃, with zero-point terms added, r²SCAN+rVV10 was off by 0.27 eV on average (31% of their mean size), and too low in 2. On the same structures the error was 0.26 eV (30%) in HSE06-D3(BJ), 0.28 eV (33%) in rev-vdW-DF2, 0.48 eV (56%) in RPBE. Of 5 differences over 0.3 eV between those cases, r²SCAN+rVV10 had the right sign in 3, and was off by 0.45 eV (55%) on average. One reference was measured in supercritical CO₂, and one is our slope through two measured rates. No barrier of a metal precursor, or on a nitride, was checked. As a rough test of energies, one molecule's ligand exchanges in r²SCAN+rVV10 released this share of a whole cycle's measured heat, which includes the film's condensation: 72% for Al₂O₃. RPBE has no dispersion term, so can put a state that dispersion binds, as it does a large adsorbed molecule, far too high. The methods' agreement is therefore also counted without it."], "members": [{"member": "Cl", "note": "Its own record lists a doubt.", "r²SCAN+rVV10": 0.65, "HSE06-D3(BJ)": 0.81, "rev-vdW-DF2": 0.67, "RPBE": 1.02, "ωB97M-V": 0.79}, {"member": "Et", "note": "Its own record lists a doubt.", "r²SCAN+rVV10": -0.35, "HSE06-D3(BJ)": -0.14, "rev-vdW-DF2": -0.08, "RPBE": 0.53, "ωB97M-V": -0.13}, {"member": "Me", "r²SCAN+rVV10": 0.17, "HSE06-D3(BJ)": 0.41, "rev-vdW-DF2": 0.4, "RPBE": 1.09, "ωB97M-V": 0.44}], "agreement": {"margin": 0.03, "all methods but RPBE": {"on_each_member's_sign": {"agree": 3, "disagree": 0}, "on_each_pair's_order": {"agree": 3, "disagree": 0}}, "all methods": {"on_each_member's_sign": {"agree": 2, "disagree": 1}, "on_each_pair's_order": {"agree": 2, "disagree": 1}}, "HSE06-D3(BJ) against r²SCAN+rVV10": {"on_each_member's_sign": {"agree": 3, "disagree": 0}, "on_each_pair's_order": {"agree": 3, "disagree": 0}, "mean_difference": 0.203, "mean_absolute_difference_as_percent_of_the_mean_size": 52.1, "mean_absolute_difference_in_changes_between_members_as_percent_of_their_mean_size": 8.0}, "rev-vdW-DF2 against r²SCAN+rVV10": {"on_each_member's_sign": {"agree": 3, "disagree": 0}, "on_each_pair's_order": {"agree": 3, "disagree": 0}, "mean_difference": 0.173, "mean_absolute_difference_as_percent_of_the_mean_size": 44.4, "mean_absolute_difference_in_changes_between_members_as_percent_of_their_mean_size": 25.0}, "ωB97M-V against r²SCAN+rVV10": {"on_each_member's_sign": {"agree": 3, "disagree": 0}, "on_each_pair's_order": {"agree": 3, "disagree": 0}, "mean_difference": 0.21, "mean_absolute_difference_as_percent_of_the_mean_size": 53.8, "mean_absolute_difference_in_changes_between_members_as_percent_of_their_mean_size": 13.0}, "RPBE against r²SCAN+rVV10": {"on_each_member's_sign": {"agree": 2, "disagree": 1}, "on_each_pair's_order": {"agree": 2, "disagree": 1}, "mean_difference": 0.723, "mean_absolute_difference_as_percent_of_the_mean_size": 185.5, "mean_absolute_difference_in_changes_between_members_as_percent_of_their_mean_size": 55.0}}}, {"quantity": "the adsorption energy, in eV", "methods_and_checks": ["Plane-wave PAW DFT on slabs in the DFT code, with no zero-point terms. A learned potential proposed the structures, r²SCAN+rVV10 converged them, and any other method is a single point on those. This sort of step missed our check against measurements. Against 4 measured apparent activation energies, of silanes with silica's OH and of water with Al–CH₃, with zero-point terms added, r²SCAN+rVV10 was off by 0.27 eV on average (31% of their mean size), and too low in 2. On the same structures the error was 0.26 eV (30%) in HSE06-D3(BJ), 0.28 eV (33%) in rev-vdW-DF2, 0.48 eV (56%) in RPBE. Of 5 differences over 0.3 eV between those cases, r²SCAN+rVV10 had the right sign in 3, and was off by 0.45 eV (55%) on average. One reference was measured in supercritical CO₂, and one is our slope through two measured rates. No barrier of a metal precursor, or on a nitride, was checked. As a rough test of energies, one molecule's ligand exchanges in r²SCAN+rVV10 released this share of a whole cycle's measured heat, which includes the film's condensation: 72% for Al₂O₃. RPBE has no dispersion term, so can put a state that dispersion binds, as it does a large adsorbed molecule, far too high. The methods' agreement is therefore also counted without it."], "members": [{"member": "Cl", "note": "Its own record lists a doubt.", "r²SCAN+rVV10": -0.88, "HSE06-D3(BJ)": -0.76, "rev-vdW-DF2": -0.71, "RPBE": -0.13, "ωB97M-V": -0.81}, {"member": "Et", "note": "Its own record lists a doubt.", "r²SCAN+rVV10": -0.93, "HSE06-D3(BJ)": -0.78, "rev-vdW-DF2": -0.74, "RPBE": -0.09, "ωB97M-V": -0.78}, {"member": "Me", "r²SCAN+rVV10": -0.92, "HSE06-D3(BJ)": -0.77, "rev-vdW-DF2": -0.74, "RPBE": -0.09, "ωB97M-V": -0.77}], "agreement": {"margin": 0.03, "all methods but RPBE": {"on_each_member's_sign": {"agree": 3, "disagree": 0}, "on_each_pair's_order": {"agree": 0, "disagree": 1, "too_close_to_tell": 2}}, "all methods": {"on_each_member's_sign": {"agree": 3, "disagree": 0}, "on_each_pair's_order": {"agree": 0, "disagree": 2, "too_close_to_tell": 1}}, "HSE06-D3(BJ) against r²SCAN+rVV10": {"on_each_member's_sign": {"agree": 3, "disagree": 0}, "on_each_pair's_order": {"agree": 0, "disagree": 0, "too_close_to_tell": 3}, "mean_difference": 0.14, "mean_absolute_difference_as_percent_of_the_mean_size": 15.4, "mean_absolute_difference_in_changes_between_members_as_percent_of_their_mean_size": 60.0}, "rev-vdW-DF2 against r²SCAN+rVV10": {"on_each_member's_sign": {"agree": 3, "disagree": 0}, "on_each_pair's_order": {"agree": 0, "disagree": 0, "too_close_to_tell": 3}, "mean_difference": 0.18, "mean_absolute_difference_as_percent_of_the_mean_size": 19.8, "mean_absolute_difference_in_changes_between_members_as_percent_of_their_mean_size": 40.0}, "ωB97M-V against r²SCAN+rVV10": {"on_each_member's_sign": {"agree": 3, "disagree": 0}, "on_each_pair's_order": {"agree": 0, "disagree": 1, "too_close_to_tell": 2}, "mean_difference": 0.123, "mean_absolute_difference_as_percent_of_the_mean_size": 13.6, "mean_absolute_difference_in_changes_between_members_as_percent_of_their_mean_size": 160.0}, "RPBE against r²SCAN+rVV10": {"on_each_member's_sign": {"agree": 3, "disagree": 0}, "on_each_pair's_order": {"agree": 0, "disagree": 2, "too_close_to_tell": 1}, "mean_difference": 0.807, "mean_absolute_difference_as_percent_of_the_mean_size": 88.6, "mean_absolute_difference_in_changes_between_members_as_percent_of_their_mean_size": 180.0}}}, {"quantity": "the reaction energy, in eV", "methods_and_checks": ["Plane-wave PAW DFT on slabs in the DFT code, with no zero-point terms. A learned potential proposed the structures, r²SCAN+rVV10 converged them, and any other method is a single point on those. This sort of step missed our check against measurements. Against 4 measured apparent activation energies, of silanes with silica's OH and of water with Al–CH₃, with zero-point terms added, r²SCAN+rVV10 was off by 0.27 eV on average (31% of their mean size), and too low in 2. On the same structures the error was 0.26 eV (30%) in HSE06-D3(BJ), 0.28 eV (33%) in rev-vdW-DF2, 0.48 eV (56%) in RPBE. Of 5 differences over 0.3 eV between those cases, r²SCAN+rVV10 had the right sign in 3, and was off by 0.45 eV (55%) on average. One reference was measured in supercritical CO₂, and one is our slope through two measured rates. No barrier of a metal precursor, or on a nitride, was checked. As a rough test of energies, one molecule's ligand exchanges in r²SCAN+rVV10 released this share of a whole cycle's measured heat, which includes the film's condensation: 72% for Al₂O₃. RPBE has no dispersion term, so can put a state that dispersion binds, as it does a large adsorbed molecule, far too high. The methods' agreement is therefore also counted without it."], "members": [{"member": "Cl", "note": "Its own record lists a doubt.", "r²SCAN+rVV10": 0.74, "HSE06-D3(BJ)": 0.89, "rev-vdW-DF2": 0.7, "RPBE": 0.78, "ωB97M-V": 0.79}, {"member": "Et", "note": "Its own record lists a doubt.", "r²SCAN+rVV10": -1.26, "HSE06-D3(BJ)": -1.13, "rev-vdW-DF2": -1.1, "RPBE": -1.1, "ωB97M-V": -1.21}, {"member": "Me", "r²SCAN+rVV10": -1.35, "HSE06-D3(BJ)": -1.19, "rev-vdW-DF2": -1.2, "RPBE": -0.95, "ωB97M-V": -1.25}], "agreement": {"margin": 0.03, "all methods but RPBE": {"on_each_member's_sign": {"agree": 3, "disagree": 0}, "on_each_pair's_order": {"agree": 3, "disagree": 0}}, "all methods": {"on_each_member's_sign": {"agree": 3, "disagree": 0}, "on_each_pair's_order": {"agree": 2, "disagree": 1}}, "HSE06-D3(BJ) against r²SCAN+rVV10": {"on_each_member's_sign": {"agree": 3, "disagree": 0}, "on_each_pair's_order": {"agree": 3, "disagree": 0}, "mean_difference": 0.147, "mean_absolute_difference_as_percent_of_the_mean_size": 13.1, "mean_absolute_difference_in_changes_between_members_as_percent_of_their_mean_size": 1.4}, "rev-vdW-DF2 against r²SCAN+rVV10": {"on_each_member's_sign": {"agree": 3, "disagree": 0}, "on_each_pair's_order": {"agree": 3, "disagree": 0}, "mean_difference": 0.09, "mean_absolute_difference_as_percent_of_the_mean_size": 10.4, "mean_absolute_difference_in_changes_between_members_as_percent_of_their_mean_size": 9.6}, "ωB97M-V against r²SCAN+rVV10": {"on_each_member's_sign": {"agree": 3, "disagree": 0}, "on_each_pair's_order": {"agree": 3, "disagree": 0}, "mean_difference": 0.0667, "mean_absolute_difference_as_percent_of_the_mean_size": 6.0, "mean_absolute_difference_in_changes_between_members_as_percent_of_their_mean_size": 2.4}, "RPBE against r²SCAN+rVV10": {"on_each_member's_sign": {"agree": 3, "disagree": 0}, "on_each_pair's_order": {"agree": 2, "disagree": 1}, "mean_difference": 0.2, "mean_absolute_difference_as_percent_of_the_mean_size": 17.9, "mean_absolute_difference_in_changes_between_members_as_percent_of_their_mean_size": 17.2}}}]}